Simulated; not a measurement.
{"formula": "Ge2TeSe", "space_group": "Pm", "property": "surface energy and work function", "of": {"face": "(0 0 1)", "terminations": ["Te, with Ge at 0.28 Å beneath it as cut", "Ge, with Se at 0.18 Å beneath it as cut"]}, "method": {"name": "r²SCAN+rVV10 on a slab", "program": "dft", "known_error": "In our r²SCAN tests, work functions were 0.2 eV too low on average and up to 0.7 (37 faces of 16 crystals), and five elements' mean surface energies within 21% of measurement; compounds' are untested."}, "notes": ["The surface stress is rough: in our test on one face of a metal, it went from 0.8 to 1.9 N/m with the mesh and the thickness.", "The cut breaks 5.8 Ge–Te (2.85 Å) bonds per nm², besides 5.8 Ge–Se (3.35 Å) contacts, for the two new faces together.", "The slab's two sides differ, so its energy and stress are their means, and any pair of numbers is in the order of the terminations.", "The slab is bare and stoichiometric. A learned potential (PET-OMat) chose its cut and starting positions, from which r²SCAN+rVV10 relaxed it, with its middle held. A reconstruction may have been missed, and no other thickness was tried.", "The values leave out spin–orbit coupling."], "caution": "Some of these results are doubtful; see the notes after them.", "structure": {"cell": {"a": 4.276, "b": 4.045, "c": 5.91, "beta": 94.32}, "sites": [["Ge", "1a", 0, 0, 0], ["Ge", "1b", 0.4645, 0.5, 0.4688], ["Te", "1a", 0.9223, 0, 0.5162], ["Se", "1b", 0.3965, 0.5, 0.03]], "relaxed_in": "r²SCAN+rVV10", "starting_structure": "an ordered model of a disordered alloy, made by putting other elements into a structure from the Materials Project or the Crystallography Open Database and relaxing it with the learned potential PET-OMat", "slab": {"atoms": 12, "thickness_A": 17.7, "surface_cell": {"a": 4.04, "b": 4.28, "gamma": 90.0}}}, "values": {"mean_surface_energy_J_per_m2": 0.34, "work_function_eV": [4.4, 3.63], "mean_tensile_surface_stress_averaged_over_directions_N_per_m": 0.0, "outer_atoms_move_out_from_slab_middle_A": [{"Te": 0.0}, {"Ge": -0.1}]}, "ground_state": {"method": "r²SCAN+rVV10", "program": "dft", "energy_above_hull_meV_per_atom": 58, "magnetic_order": "none"}, "notes_on_the_results": {"notes": ["The atoms of so soft a crystal can stay where the learned potential left them, with forces under the limit, so the outer atoms' moves are unsure.", "The remaining notes are on the crystal's structure and ground state.", "The ground state's bands, in r²SCAN+rVV10, touch or overlap only slightly, and that functional can close a real gap."]}, "run_times": {"this_property": ["The learned potential PET-OMat, first guess at the structure, which DFT may not use (4 atoms): 9 s on 4 vCPUs (AMD EPYC).", "The learned potential PET-OMat, screening and relaxations of candidate slabs, 3 runs (at most 128 atoms): from 35 s (1 face) to 91 s (13 faces) on 16 vCPUs (Intel Xeon), summing to 2.7 min.", "r²SCAN+rVV10 relaxation in a fixed cell, 6 runs (cell with vacuum): from 29 s (12 atoms, 81 k-points, 8 steps) to 1.9 min (32 atoms, 35 k-points, 5 steps) on 16 vCPUs (AMD EPYC), summing to 7.5 min.", "r²SCAN+rVV10 single point, 10 runs: from 16 s (12 atoms, 182 k-points, cell with vacuum) to 95 s (32 atoms, 70 k-points, cell with vacuum) on 16 vCPUs (AMD EPYC), summing to 7.1 min.", "r²SCAN+rVV10 single point with band energies, 2 runs (32 atoms, 70 k-points, bands at 29 k-points, cell with vacuum): 98 s to 2.2 min each on 16 vCPUs (AMD EPYC).", "Together these used 5.6 vCPU-hours.", "These runs were for 6 cuts of its faces together."]}}